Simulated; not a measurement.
{"formula": "Ba2RhPt3Sb4", "space_group": "P-4m2", "property": "Mössbauer parameters", "of": {"nucleus": "121Sb"}, "method": {"name": "r²SCAN", "program": "dft", "known_error": "In our tests its isomer shifts missed 16 measured ones by 0.5 mm/s on average, and its quadrupole couplings missed 83 measured ones of various elements, three of them Sb's, by 10% in the median."}, "notes": ["The parameters are for atoms at rest. Velocities are for the γ ray of 37.13 keV. The coupling is eQVzz, for the ground level's tabulated quadrupole moment Q of −543 mb (Stone, IAEA, INDC(NDS)-0833, 2021). A site's number counts its element's sites in the structure's order.", "The isomer shift is against InSb, from the density at the nucleus by a straight line that is fitted to the measured shifts of 16 sites. In our tests that line put InSb itself at +0.47 mm/s, and not at zero. How well it ranks similar crystals hasn't been tested.", "Spin–orbit coupling is left out, which can move the gradients at and beside Pt and Sb. In our tests it moved some heavy elements' by next to nothing, and Bi's in Bi₂Se₃ by over half."], "values": {"sites": {"Sb1": {"isomer_shift_mm_per_s": -0.25, "quadrupole_coupling_mm_per_s": 8.22, "Vzz_1e21_V_per_m2": -18.7, "asymmetry": 0, "Vzz_axis": "along c"}, "Sb2": {"isomer_shift_mm_per_s": -0.26, "quadrupole_coupling_mm_per_s": 8.0, "Vzz_1e21_V_per_m2": -18.2, "asymmetry": 0, "Vzz_axis": "along c"}, "Sb3": {"isomer_shift_mm_per_s": 1.35, "quadrupole_coupling_mm_per_s": 2.12, "Vzz_1e21_V_per_m2": -4.83, "asymmetry": 0.05, "Vzz_axis": "at right angles to c"}}, "mean_isomer_shift_mm_per_s": 0.55}, "structure": {"cell": {"a": 4.775, "c": 10.576}, "sites": [["Ba", "2g", 0, 0.5, 0.2467], ["Rh", "1a", 0, 0, 0], ["Pt", "1b", 0.5, 0.5, 0], ["Pt", "2g", 0, 0.5, 0.6208], ["Sb", "1c", 0.5, 0.5, 0.5], ["Sb", "1d", 0, 0, 0.5], ["Sb", "2g", 0, 0.5, 0.8805]], "relaxed_in": "r²SCAN", "starting_structure": "a calculated one from the Alexandria database"}, "ground_state": {"method": "r²SCAN", "program": "dft", "energy_above_hull_meV_per_atom": 19, "magnetic_order": "none"}, "notes_on_the_results": {"notes": ["By Löwdin's projections, Sb1's valence shell holds 1.62 s and 3.31 p electrons, of which the p orbital along the axis of Vzz holds 1.24 electrons, and the two across it 1.04 each on average; Sb2's valence shell holds 1.62 s and 3.32 p electrons, of which the p orbital along the axis of Vzz holds 1.23 electrons, and the two across it 1.04 each on average; Sb3's valence shell holds 1.54 s and 3.41 p electrons, of which the p orbital along the axis of Vzz holds 1.13 electrons, and the two across it 1.14 each on average. These counts move charge from anions to cations, so they compare only between sites with like neighbours, and to about 0.03 electron. In our tests an imbalance of under 0.2 electron followed the gradient poorly. In a few test crystals an s electron was worth about −19 mm/s of shift, and a p electron +1."]}, "run_times": {"this_property": ["r²SCAN single point with electric field gradients (10 atoms, 1,620 k-points): 40 s on 16 vCPUs (AMD EPYC).", "r²SCAN single point with electric field gradients (10 atoms, 768 k-points): 62 s on 4 vCPUs (AMD EPYC).", "r²SCAN single point (10 atoms, 384 k-points): 53 s on 4 vCPUs (AMD EPYC).", "Together these used 18 vCPU-minutes."]}}